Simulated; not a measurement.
{"formula": "MoFeSn", "space_group": "F-43m", "property": "orbital make-up of the electronic states", "method": {"name": "r²SCAN, with Löwdin's projections of the states", "program": "our DFT code", "known_error": "In our tests on 61 crystals, our DFT code and VASP agreed within 0.05 eV on a centre and 1 point on a share nine times in ten, but another choice of orbitals often changes a share by 10 to 60% of itself, and typically moves a centre by 0.1 eV, or by 0.3 for an early metal's d and 0.7 for a metal's p."}, "notes": ["Our DFT code projects the states on free atoms' orbitals, made orthogonal by Löwdin's method, and our own script averages over energy, so counts and shares are approximate.", "A shell's centre is the mean energy of the middle 80% of its filled states, over all its element's atoms, and its marks are the means around their 10% and 90% points. Its count includes its share of the bonds, so a formally empty shell has one too.", "Energies are from the valence-band top, and states are counted down to −12 eV, or −17 for Mo 4d, Sn 5s and Sn 5p. A shell may have gaps between its marks, so its centre is a mean and needn't be a level. Weight in a distant band can pull a mark far out, and the centre too.", "The shares of the highest filled and the lowest empty state are means over any states that are degenerate with them. Those within 0.3 eV can differ, since a flatter band nearby can outweigh that state.", "The rest of the states lies in shells that aren't named, such as most elements' outer s, or in no orbital, as between the atoms. Most metals' empty p shells aren't projected on, so their neighbours' counts and shares take in part of that weight.", "These states are calculated without spin–orbit coupling, which would split Sn 5p.", "The remaining notes are on the crystal's structure and ground state.", "r²SCAN puts the magnetic metals Cr, Fe and Co too low in energy beside many of their compounds, so one that has been made can seem unstable, most of all where that element is among its competing phases.", "In an intermetallic compound, boride, carbide or silicide of a transition metal, the gap in r²SCAN can be too wide as well as too narrow."], "values": {"filled_shells": {"Mo 4d": {"electrons_per_atom": 5.3, "centre_eV": -2.21, "lower_mark_eV": -4.6, "upper_mark_eV": -0.9}, "Fe 3d": {"electrons_per_atom": 7.0, "centre_eV": -1.48, "lower_mark_eV": -3.3, "upper_mark_eV": -0.4}, "Sn 5s": {"electrons_per_atom": 1.3, "centre_eV": -8.04, "lower_mark_eV": -9.1, "upper_mark_eV": -4.9}, "Sn 5p": {"electrons_per_atom": 2.9, "centre_eV": -3.04, "lower_mark_eV": -4.8, "upper_mark_eV": -0.8}}, "shares_within_0.3_eV_of_the_valence_band_top_percent": {"Fe 3d": 68, "Mo 4d": 17, "Sn 5p": 10, "the rest": 5}, "shares_within_0.3_eV_of_the_conduction_band_bottom_percent": {"Mo 4d": 84, "Sn 5p": 8, "Fe 3d": 6, "the rest": 2}, "shares_of_the_highest_filled_state_percent": {"Fe 3d": 72, "Mo 4d": 18, "Sn 5p": 4, "the rest": 5}, "shares_of_the_lowest_empty_state_percent": {"Mo 4d": 99, "the rest": 1}}, "structure": {"cell": {"a": 5.844}, "sites": [["Mo", "4a", 0, 0, 0], ["Fe", "4c", 0.25, 0.25, 0.25], ["Sn", "4b", 0.5, 0.5, 0.5]], "relaxed_in": "r²SCAN", "starting_structure": "a calculated one from the Open Quantum Materials Database"}, "ground_state": {"method": "r²SCAN", "program": "our DFT code", "energy_above_hull_meV_per_atom": 228, "magnetic_order": "none"}, "run_times": {"this_property": ["Our DFT code, r²SCAN single point with density of states (3 atoms, 9×9×9 k-mesh, 17×17×17 k-mesh for the density of states): 12 s on 4 vCPUs (AMD EPYC)."]}}